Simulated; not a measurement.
{"formula": "MnN", "space_group": "F-43m", "property": "magnetocrystalline anisotropy and orbital moments", "method": {"name": "r²SCAN with spin–orbit coupling, in the projected form, by second variation, summed by tetrahedra", "program": "dft", "known_error": "On 20 ferromagnetic metals in our tests, given their measured structures and orders, it had the measured easy direction for 16 and the anisotropy constant within a factor of two for 10, but another order can reverse its sign. r²SCAN has no unique form for spins that can tilt. On 60 random magnets with small cells, in the DFT code but with smearing, older PAW data and coarser k-meshes, the spin–orbit part in its multicollinear form, which we trust less, differed from the projected form's by a median of 21%, and had the other sign for 6. In the projected form, second variation came within 10% of self-consistent runs for 56 of the 58 of those that had both."}, "notes": ["In the calculated order, spins are opposed in half of the Mn–Mn pairs at 3.14 Å and in all at 4.44 Å. The real crystal's pattern can be another.", "The anisotropy is for 0 K, and includes the dipolar energy. We haven't tested the orbital moments against measurements.", "The remaining notes are on the crystal's structure and ground state.", "r²SCAN can give a metal moments that are too large, or that the real one lacks, and can choose the wrong order."], "caution": "The crystal's structure or ground state is in some doubt; see the notes after the results.", "structure": {"cell": {"a": 4.443}, "sites": [["Mn", "4a", 0, 0, 0], ["N", "4c", 0.25, 0.25, 0.25]], "relaxed_in": "r²SCAN", "starting_structure": "a calculated one from the Materials Project"}, "values": {"anisotropy_constant_MJ_per_m3": -0.46, "anisotropy_energy_meV_per_magnetic_atom": -0.063, "easy_plane_at_right_angles_to": "[1 −1 1]", "direction_is_clear_of_the_k_point_error": true, "orbital_moments_μB": {"spins along [1 −1 1]": {"Mn": -0.012, "N": -0.005}, "spins along [110]": {"Mn": -0.005, "N": -0.001}}}, "ground_state": {"method": "r²SCAN", "program": "dft", "energy_above_hull_meV_per_atom": 149, "magnetic_order": "antiferromagnetic"}, "notes_on_the_results": {"notes": ["Spin–orbit coupling is added to the collinear state by second variation. In r²SCAN the spin moments within atomic spheres are Mn ±2.84, N ±0.12 μB.", "The spins lie in the plane at right angles to [1 −1 1]. Along [1 −1 1] they cost 0.063 meV per magnetic atom more, so K = −0.46 MJ/m³, to within about 0.03 from the k-points and how they are summed. The order has less symmetry than the crystal, and this is for the domain whose spins are reversed by the shortest step along [101] and kept by that along [011].", "In meV per magnetic atom, the energy along [110] less that along [1 −1 1] is made of +0.063 from spin–orbit coupling in second variation with smearing, +0.003 from removing the smearing and −0.129 from the dipolar fields between the atoms (without a sample's shape). Half the change in each element's spin–orbit energy is Mn +0.065, N −0.001. That splits what two elements cause together equally between them, and would add up to the first part if second order were exact.", "Orbital moments are means over a site's atoms, projected on orthogonalised (Löwdin) atomic orbitals, in second variation, and positive where parallel to the atom's spin.", "The dipolar part is summed over the spin density of the run without spin–orbit coupling. It leaves out each atom's field on itself, taking an atom to be all the points that lie nearest to it. With touching spheres as the atoms, it would be −0.126 meV per magnetic atom, in place of −0.129.", "In its projected form, r²SCAN sees the spin density only along the direction that is being tested, so a tilt of the spins away from that direction has no exchange field.", "The finest k-mesh has 6,912 points. The directions' energies are summed on it by tetrahedra, which have no smearing but converge more slowly with the k-mesh. The density, the spin and orbital moments and the elements' shares have a Gaussian smearing of 0.1 eV. The PAW data and the cutoff, of 561 eV, are the defaults of the DFT code.", "The remaining notes are on the crystal's structure and ground state.", "The crystal lies 149 meV per atom above another structure of this formula, one from the Materials Project in space group Fm-3m.", "In its magnetic order, a distortion shifts atoms by up to 0.01 Å, which is averaged out in the structure that is given."]}, "run_times": {"this_property": ["r²SCAN single point (4 atoms, 864 k-points, spin-polarised): 8 s on 4 vCPUs (Intel Xeon).", "NumPy and SciPy, dipolar sum over the spin density: 1 s on 4 vCPUs (Intel Xeon).", "r²SCAN single point with force-theorem magnetic anisotropy, continued from the converged state (4 atoms, 864 k-points, 6,912-point k-mesh for the non-self-consistent bands, spin-polarised): 78 s on 4 vCPUs (Intel Xeon).", "Together these used 5.8 vCPU-minutes."]}}